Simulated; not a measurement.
{"step": "SiCl3N(C(CH3)(NCH3))(CH3)* → SiCl2N(C(CH3)(NCH3))(CH3)* + Cl*", "face": "δ-Ni₂Si(100)", "about": "Part of a network of reactions for the thermal atomic layer deposition of Ni2Si on itself. The slab was cut from the crystal at rev-vdW-DF2's lattice (a = 5.016, b = 3.715, c = 7.040 Å), and is 6.9 Å thick, with its lowest 44% of atoms held and Ni outermost. In rev-vdW-DF2 it had the lowest surface energy, by only 1 to 3%, of 57 endings of 9 low-index faces that aren't polar, each in its smallest cell, at chemical potentials midway between those of the film's equilibria with its two neighbouring solids. In rev-vdW-DF2's tests of this slab with Cl, CO and an adatom, a finer k-mesh than the energies' moved an energy of adsorption by up to 0.007 eV (0.5%), a wider cell (where the site was the same) by 0.009 eV (0.7%), and more held layers by 0.07 eV (5.0%), where the percentages are of those energies' mean size. The film is taken to be this form of the crystal, though it may grow in another, or be amorphous.", "method": "Plane-wave PAW DFT in our DFT code. rev-vdW-DF2 made the structures and vibrations, from starts that learned potentials proposed, and r²SCAN+rVV10, optB88-vdW and RPBE are single points on those structures. optB88-vdW is close kin to rev-vdW-DF2, so their agreement shows little, and RPBE has no dispersion, so it binds large fragments too weakly. A star marks what is adsorbed. Each fragment is alone in its cell on a clean face, where a film that grows is crowded and rough. Energies are electronic, with no zero-point energy unless they say so. The slab is Ni72Si36, with its lowest 48 atoms held, in a cell of 1.57 nm² by 25 Å, with a dipole correction. Its k-mesh is 2×2 shifted for structures and 2×2 shifted for energies, which are extrapolated from a Gaussian smearing of 0.2 eV. Each energy had a search for lower electronic states. rev-vdW-DF2's also tested for a magnet, and the other methods have spin only where it found one. Wavenumbers are with the slab held still, so by the reduced mass the stretch of a bond to one of its atoms is too low, by up to about half where that atom is much the lighter. Reactants and products are each at their lowest found, and apart, from runs that aren't among those timed here. For a metal complex that any cycle doses, a whole silane, H2, O2, O3 and N2O, that is only among the forms in which it lands from the gas. Free molecules and solids were relaxed in rev-vdW-DF2 too, in cells and meshes of their own, and each method has one cutoff for them and the slab. Atoms count as bonded within 1.22 times the sum of their covalent radii plus 0.1 Å, and hollows of different stacking aren't told apart.", "search": "The learned potential PET-MAD began 18 scans and 40 guesses with the bonds half made, and refined the lowest, which it also tried at 24 other places. Another learned potential climbed from 32 copies of the lowest tops. DFT tried 3 of the lowest paths, and a lower one may exist. Moves between sites and conformers are taken to be faster than the step. One calculator jumped between all these structures, which is the likely cause of any warning on its trajectory's energy.", "known_errors": ["Against 15 barriers of small molecules on Ru, Rh, Ir and NiAl, derived from measurements (three are those of functionals that match molecular beams, one of them RPBE), the mean absolute error was 0.41 eV (46% of the mean size) in rev-vdW-DF2, 0.50 (55%) in r²SCAN+rVV10, 0.35 (39%) in optB88-vdW and 0.16 (18%) in RPBE. On average rev-vdW-DF2 put the 7 from the gas 0.56 eV (77%) too low, the 5 splittings on the surface 0.29 eV (31%) too low and the 3 recombinations 0.28 eV (22%) too high. In rev-vdW-DF2, 29 differences between them of over 0.2 eV (0.87 on average) were 58% off, and 86% had the right sign. So rev-vdW-DF2 missed our pass mark (0.2 eV and 25%, with differences under 50% off and 85% right in sign). RPBE met it. Trends between faces are barely tested. No measured case had a halogen, a precursor or a large ligand, or was on Mo or a silicide.", "A random 162 steps were searched again on PET-MAD alone, about three times as hard and from another seed. In rev-vdW-DF2 its top was over 0.1 eV lower (about 14% of a typical barrier) in 24, and that much higher in 11. Only 10 of the lower ones were converged saddles that lead to the products, and those were at most 0.5 eV lower.", "As a test of the program alone, VASP made r²SCAN+rVV10 single points on the same structures for 1099 steps of smaller fragments without spin. Its barriers differed from our DFT code's by a mean 0.004 eV (0.6% of their mean size), and by at most 0.03."], "outcome": "The top is a saddle that was converged on DFT's forces, with a negative curvature along its mode. DFT relaxations from its two sides gave the structures before and after it. Those could stop at 0.05 eV/Å, so either may be a shelf and no true minimum. It's the highest point of a path of several stages, not all of which DFT followed. The reactants are still whole on both sides of this saddle, so it only changes how they're bound. A further search went on from there towards the products, and its top lies 0.20 eV lower in rev-vdW-DF2.", "in_rev-vdW-DF2": {"apart": {"SiCl3N(C(CH3)(NCH3))(CH3)*": "N to 1 Ni; Cl to 1 Ni", "SiCl2N(C(CH3)(NCH3))(CH3)*": "N to 1 Ni; Si to 2 Ni and 1 Si; Cl to 1 Ni", "Cl*": "Cl to 2 Ni"}, "along_the_path": {"before": {"eV_against_the_top_on_the_structures_mesh": -0.05, "parting_Si16–Cl17_Å": 2.04, "bonded": "N to 1 Ni (×2)"}, "top": {"eV_against_the_top_on_the_structures_mesh": 0.0, "parting_Si16–Cl17_Å": 2.12, "bonded": "N to 1 Ni (×2); Si to 1 Ni; Cl to 1 Ni"}, "after": {"eV_against_the_top_on_the_structures_mesh": -0.21, "parting_Si16–Cl17_Å": 2.35, "bonded": "N to 1 Ni (×2); Si to 1 Ni; Cl to 1 Ni"}}, "at_the_top": {"bonds_to_the_slab_Å": {"N5–Ni(s)": [2.02], "N11–Ni(s)": [2.07], "Si16–Ni(s)": [2.76], "Cl17–Ni(s)": [2.42]}, "own_bonds_Å": {"C1–N5": 1.47, "N5–C6": 1.31, "C6–C7": 1.5, "C6–N11": 1.43, "N11–C12": 1.51, "N11–Si16": 1.81, "Si16–Cl17": 2.12, "Si16–Cl18": 2.04, "Si16–Cl19": 2.08}, "bader_charge_e": -0.09, "bader_charges_e": {"C1": 0.31, "N5": -1.09, "C6": 0.92, "C7": 0.01, "N11": -1.41, "C12": 0.24, "Si16": 2.77, "Cl17": -0.7, "Cl18": -0.73, "Cl19": -0.73}, "work_function_eV": {"clean": 4.96, "with_it": 4.27}, "d_band_centre_of_the_bonded_atoms_when_clean_eV": -1.34, "largest_move_of_a_slab_atom_Å": 0.35, "wavenumbers_cm-1": "57i 37 58 63 80 99 121 146 165 174 179 191 203 205 219 222 243 274 315 345 389 406 460 488 518 534 559 672 808 912 980 992 1031 1071 1099 1117 1151 1219 1352 1378 1387 1399 1414 1420 1430 1438 1448 1504 2893 2932 2939 2964 3001 3017 3029 3035 3061", "structure_Å": "C1 0.00 0.00 2.47; H2 -0.17 0.02 3.56; H3 1.02 -0.35 2.27; H4 -0.70 -0.73 2.02; N5 -0.16 1.35 1.89; C6 -1.25 1.99 2.21; C7 -2.44 1.30 2.81; H8 -2.61 0.33 2.31; H9 -2.28 1.11 3.88; H10 -3.36 1.89 2.71; N11 -1.32 3.40 2.00; C12 0.00 4.08 2.27; H13 -0.01 5.09 1.84; H14 0.17 4.12 3.35; H15 0.80 3.52 1.78; Si16 -2.66 4.44 2.62; Cl17 -4.73 4.35 2.21; Cl18 -2.16 6.42 2.51; Cl19 -2.67 4.03 4.66; Ni(s) 0.81 1.52 0.12; Ni(s) -2.10 3.49 0.08; Ni(s) -5.26 5.35 0.07"}}, "notes": ["SiCl3N(C(CH3)(NCH3))(CH3)* is taken as it lands from the gas, with no full bond from its Si to the slab. A form with one may be much lower, and may be the one in which it lands on another face.", "Whatever has over nine atoms other than H is in a wider cell than the rest. Each energy is taken against its own cell's clean slab.", "In RPBE the reactant lies above the free molecule at this structure, so that method's rates here mean little."], "run_times": ["a search for a fragment's poses with the learned potential PET-MAD (127 atoms): 1,246 s on 16 vCPUs (AMD EPYC).", "a search for a step's saddles with the learned potential PET-MAD, 2 runs (127 atoms): 2,199 to 2,322 s each on 16 vCPUs (AMD EPYC).", "rev-vdW-DF2 search for a saddle and its ends in our DFT code, with the learned potential PET-MAD choosing the steps, 3 runs (127 atoms): 1,396 to 3,151 s each on 16 vCPUs (AMD EPYC, Intel Xeon).", "rev-vdW-DF2 relaxation of a slab in our DFT code (108 atoms): 70 s on 16 vCPUs (AMD EPYC).", "rev-vdW-DF2 single point on a slab in our DFT code, with a search for lower electronic states, 3 runs (108 to 127 atoms): 65 to 739 s each on 16 vCPUs (AMD EPYC).", "r²SCAN+rVV10 single point on a slab in our DFT code, with a search for lower electronic states, 2 runs (108 to 127 atoms): 272 to 296 s each on 16 vCPUs (AMD EPYC).", "optB88-vdW single point on a slab in our DFT code, with a search for lower electronic states, 2 runs (108 to 127 atoms): 76 to 89 s each on 16 vCPUs (AMD EPYC).", "RPBE single point on a slab in our DFT code, with a search for lower electronic states, 2 runs (108 to 127 atoms): 70 to 113 s each on 16 vCPUs (AMD EPYC, Intel Xeon).", "searches for saddles and their ends with a learned potential, and not DFT (127 atoms): 10 s on one shared H100.", "rev-vdW-DF2 force constants of an adsorbate by finite differences in our DFT code, 4 runs (127 atoms): 863 to 1,285 s each on 16 vCPUs (AMD EPYC, Intel Xeon)."]}